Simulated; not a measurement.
{"formula": "Mg4InSn", "space_group": "P4/mmm", "property": "Mössbauer parameters", "of": {"nucleus": "119Sn"}, "method": {"name": "r²SCAN", "program": "dft", "known_error": "In our tests its isomer shifts missed 27 measured ones by 0.12 mm/s on average, and its splittings were typically a quarter off, and too large for tin(II)."}, "notes": ["The parameters are for atoms at rest. Velocities are for the γ ray of 23.87 keV. The splitting has the sign of eQVzz, for the excited level's tabulated quadrupole moment Q of −132 mb (Stone, IAEA, INDC(NDS)-0833, 2021).", "The isomer shift is against CaSnO₃ or SnO₂, from the density at the nucleus by a straight line that is fitted to the measured shifts of 27 sites. How well it ranks similar crystals hasn't been tested.", "Spin–orbit coupling is left out, which can move the gradients at and beside In and Sn. In our tests it moved some heavy elements' by next to nothing, and Bi's in Bi₂Se₃ by over half."], "structure": {"cell": {"a": 4.742, "c": 6.913}, "sites": [["Mg", "4i", 0, 0.5, 0.2496], ["In", "1a", 0, 0, 0], ["Sn", "1d", 0.5, 0.5, 0.5]], "relaxed_in": "r²SCAN", "starting_structure": "a calculated one from the Alexandria database"}, "values": {"sites": {"Sn": {"isomer_shift_mm_per_s": 1.82, "quadrupole_splitting_mm_per_s": -0.1, "Vzz_1e21_V_per_m2": 1.17, "asymmetry": 0, "Vzz_axis": "along c"}}}, "ground_state": {"method": "r²SCAN", "program": "dft", "energy_above_hull_meV_per_atom": 38, "magnetic_order": "none"}, "notes_on_the_results": {"notes": ["At Sn, a coarser mesh of k-points changes the quadrupole splitting by 0.01 mm/s.", "By Löwdin's projections, Sn's valence shell holds 1.72 s and 4.53 p electrons, of which the p orbital along the axis of Vzz holds 1.50 electrons, and the two across it 1.52 each on average. These counts move charge from anions to cations, so they compare only between sites with like neighbours, and to about 0.03 electron. In our tests an imbalance of under 0.2 electron followed the gradient poorly. In a few test crystals an s electron was worth about +3.6 mm/s of shift, and a p electron −0.4."]}, "run_times": {"this_property": ["r²SCAN single point with electric field gradients (6 atoms, 2,592 k-points): 5 s on 16 vCPUs (AMD EPYC).", "r²SCAN single point with electric field gradients (6 atoms, 1,210 k-points): 12 s on 4 vCPUs (AMD EPYC).", "r²SCAN single point (6 atoms, 576 k-points): 10 s on 4 vCPUs (AMD EPYC).", "Together these used 2.8 vCPU-minutes."]}}